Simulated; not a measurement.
{"material": "amorphous Al₀.₉Si₀.₁O₁.₅₅ on Ge", "family": "amorphous insulators on silicon, germanium and other cubic channels", "design": {"channel": "Ge", "host": "Al", "guest": "Si", "share": 0.1, "nitrogen": 0}, "what": "one cell of amorphous Al₀.₉Si₀.₁O₁.₅₅", "formula": "Al44O76Si5", "method": "Quenched from the melt with the learned potential PET-MAD, which also gave the vibrations, and relaxed with its cell in r²SCAN (our DFT code). The gap with vibrations is from one snapshot, so its difference from the gap at rest is noisy. A gap is at Γ. It passes over one filled level for every 20 anions, and up to as many empty ones that are spread over fewer than ten atoms. Our DFT code is version 0.2.0, and VASP is version 6.6.1, in our patched build r10. PET-MAD gives forces in two ways, as the gradient of its energy and by a quicker direct prediction, which needn't agree with it. This cell was quenched with the gradient, and the glasses in the method's own check against measurements with the direct forces. The optical permittivity is from r²SCAN in VASP.", "check_against_measurements": {"summary": "This method failed its check, against internal photoemission from one group on 12 channels and photoemission from seven groups on silicon. Between channels, a change in the insulator's conduction edge over the channel's valence edge was 0.68 eV off (root mean square), where 0.5 was allowed and predicting no change gives 0.70. A change of insulator was 0.69 eV off for electrons, against 0.64, and 0.87 for holes, against 0.92. Without silica, both were about twice as far off as predicting no change. Against internal photoemission, the conduction edges of insulators other than silica lay 0.5 eV too low on silicon, on average, and 0.5 eV too high on germanium. Barriers for holes were 0.7 eV too high on average, and Al₂O₃'s and HfO₂'s on silicon 0.9 to 2.3 eV too high. Nine of the alloy channels weren't compared, SiGe among them. The channel's gap, which the barrier for electrons subtracts, is unchecked, as are the density, the permittivity and the bonds.", "properties": {}}, "caveats": ["By our own rule, a cell is partly crystallised if its cations' strongest Bragg peak is over half a perfect crystal's. Glassy ones have 0.15 to 0.4 of it, and some lie between.", "The hybrid's gaps of these glasses can miss those of real films by about 2 eV either way. Silica's is 9.9 eV against a measured 8.9 (Afanas'ev and Stesmans, 2000)."], "quench_ps": 13.8, "partly_crystallised": false, "density_g_cm3": 2.984, "optical_permittivity_zz": 2.671, "gap_ev": {"r2scan": 4.407, "hse06": 5.495, "dielectric_dependent_pbe0": 7.495, "dielectric_dependent_pbe0_with_vibrations": 7.166}, "cations": {"Al": {"anions_around": 4.477, "median_bond_angstrom": 1.81}, "Si": {"anions_around": 4.0, "median_bond_angstrom": 1.615}}, "largest_force_left_ev_angstrom": 0.026, "structure_from_learned_potential": {"lattice_angstrom": [[11.224, 0.0, 0.0], [0.0, 11.224, 0.0], [0.0, 0.0, 11.224]], "sites_fractional": [["O", 0.8708, 0.431, 0.4735], ["O", 0.632, 0.8608, 0.8706], ["Si", 0.5613, 0.7977, 0.9754], ["O", 0.2274, 0.6313, 0.5609], ["Al", 0.6161, 0.9978, 0.8018], ["O", 0.4611, 0.4882, 0.999], ["O", 0.7856, 0.9698, 0.1068], ["Al", 0.62, 0.5131, 0.956], ["Al", 0.9347, 0.4618, 0.6049], ["O", 0.3452, 0.4662, 0.1998], ["O", 0.064, 0.1926, 0.5206], ["O", 0.2018, 0.6209, 0.3075], ["Al", 0.1864, 0.5146, 0.1896], ["Al", 0.0809, 0.6857, 0.5523], ["O", 0.2969, 0.2933, 0.0215], ["Al", 0.3301, 0.4111, 0.9201], ["O", 0.3743, 0.4885, 0.4787], ["Si", 0.6517, 0.5876, 0.3116], ["O", 0.5585, 0.1485, 0.3102], ["Al", 0.9932, 0.1396, 0.3924], ["O", 0.4516, 0.6813, 0.6367], ["O", 0.6006, 0.6621, 0.9695], ["O", 0.4081, 0.8102, 0.9415], ["Al", 0.1111, 0.9768, 0.2201], ["O", 0.7402, 0.123, 0.4916], ["O", 0.0476, 0.6107, 0.1567], ["Al", 0.0372, 0.2708, 0.1998], ["O", 0.5343, 0.2988, 0.5127], ["O", 0.8098, 0.7444, 0.132], ["O", 0.3088, 0.8781, 0.5687], ["O", 0.1645, 0.9944, 0.0676], ["Al", 0.0816, 0.6234, 0.9922], ["Al", 0.8145, 0.727, 0.63], ["O", 0.6595, 0.4146, 0.8447], ["O", 0.8144, 0.8421, 0.527], ["O", 0.9188, 0.3955, 0.1593], ["Al", 0.7201, 0.0746, 0.0069], ["Al", 0.8538, 0.5861, 0.1216], ["O", 0.0711, 0.8375, 0.6043], ["O", 0.0801, 0.6036, 0.8213], ["Al", 0.0895, 0.738, 0.2719], ["O", 0.779, 0.0398, 0.8653], ["Al", 0.9163, 0.6217, 0.8106], ["O", 0.1644, 0.7619, 0.9996], ["O", 0.1242, 0.3782, 0.8736], ["O", 0.9664, 0.8991, 0.9378], ["Al", 0.4008, 0.1067, 0.3106], ["O", 0.9164, 0.0204, 0.6717], ["Al", 0.5811, 0.5875, 0.5955], ["O", 0.2293, 0.5521, 0.0165], ["Al", 0.9632, 0.8723, 0.4856], ["O", 0.5614, 0.8699, 0.5172], ["Al", 0.3093, 0.7061, 0.0162], ["Al", 0.191, 0.9206, 0.6619], ["O", 0.4969, 0.2702, 0.1074], ["O", 0.4991, 0.4707, 0.6699], ["O", 0.741, 0.4825, 0.0509], ["O", 0.6841, 0.0027, 0.6614], ["O", 0.9459, 0.6297, 0.6132], ["O", 0.2846, 0.497, 0.776], ["O", 0.0578, 0.135, 0.8305], ["Al", 0.0248, 0.141, 0.6772], ["Al", 0.7975, 0.3388, 0.7854], ["O", 0.9283, 0.2585, 0.3192], ["O", 0.312, 0.1439, 0.1835], ["O", 0.1891, 0.8697, 0.3081], ["Al", 0.3568, 0.5498, 0.6402], ["Al", 0.3097, 0.6245, 0.4194], ["O", 0.0872, 0.4426, 0.6429], ["O", 0.5666, 0.5166, 0.215], ["O", 0.0133, 0.8555, 0.1822], ["Al", 0.0305, 0.2571, 0.9141], ["Si", 0.4009, 0.3404, 0.4735], ["O", 0.7895, 0.5496, 0.2744], ["Al", 0.2268, 0.1405, 0.0477], ["Al", 0.3622, 0.9494, 0.8661], ["Al", 0.3107, 0.9018, 0.404], ["O", 0.4385, 0.3059, 0.8459], ["O", 0.8709, 0.4775, 0.7526], ["O", 0.4607, 0.9494, 0.745], ["O", 0.5771, 0.8655, 0.0991], ["Si", 0.4494, 0.5425, 0.1384], ["O", 0.4013, 0.6765, 0.1346], ["O", 0.8698, 0.775, 0.7712], ["Al", 0.4527, 0.8407, 0.6238], ["Al", 0.6981, 0.956, 0.4974], ["O", 0.923, 0.6148, 0.9711], ["Al", 0.7795, 0.1332, 0.6502], ["Al", 0.2205, 0.1603, 0.5309], ["O", 0.7002, 0.6399, 0.6685], ["O", 0.2915, 0.0689, 0.426], ["O", 0.4315, 0.9494, 0.3124], ["Al", 0.4537, 0.1997, 0.9681], ["O", 0.0182, 0.7359, 0.4136], ["O", 0.6985, 0.3223, 0.3123], ["O", 0.1777, 0.0711, 0.6515], ["O", 0.3061, 0.2846, 0.5654], ["O", 0.5764, 0.098, 0.9309], ["O", 0.1621, 0.3636, 0.2211], ["O", 0.8939, 0.2489, 0.6827], ["O", 0.8778, 0.302, 0.9203], ["Al", 0.555, 0.3439, 0.7448], ["Al", 0.64, 0.2241, 0.4254], ["Al", 0.8977, 0.8639, 0.0785], ["O", 0.0762, 0.215, 0.0554], ["Al", 0.3257, 0.3059, 0.1893], ["O", 0.6771, 0.2457, 0.7144], ["O", 0.395, 0.7505, 0.3963], ["O", 0.6236, 0.7265, 0.2839], ["O", 0.216, 0.9041, 0.8192], ["O", 0.7314, 0.2126, 0.0909], ["O", 0.9604, 0.9919, 0.3983], ["O", 0.0874, 0.1237, 0.2639], ["Al", 0.1217, 0.9056, 0.9484], ["Al", 0.6172, 0.2442, 0.1992], ["O", 0.6766, 0.9263, 0.3374], ["O", 0.3767, 0.2842, 0.3423], ["Al", 0.8795, 0.9346, 0.8036], ["Al", 0.8433, 0.3942, 0.3264], ["Al", 0.814, 0.3442, 0.0551], ["Al", 0.6992, 0.852, 0.1978], ["Si", 0.1366, 0.4765, 0.7709], ["Al", 0.5332, 0.8375, 0.3612], ["O", 0.615, 0.563, 0.4461], ["O", 0.3425, 0.0832, 0.9439]]}, "structure_after_r2scan": {"lattice_angstrom": [[11.476, 0.273, 0.084], [0.273, 10.904, -0.223], [0.084, -0.223, 11.322]], "sites_fractional": [["O", 0.8414, 0.4221, 0.5038], ["O", 0.6288, 0.8572, 0.8746], ["Si", 0.5606, 0.8057, 0.9827], ["O", 0.2281, 0.6412, 0.5788], ["Al", 0.621, 0.9923, 0.8012], ["O", 0.4709, 0.4878, 0.0053], ["O", 0.7865, 0.9619, 0.1034], ["Al", 0.6219, 0.5148, 0.9656], ["Al", 0.9334, 0.4687, 0.6099], ["O", 0.3416, 0.4722, 0.1995], ["O", 0.0564, 0.1988, 0.5117], ["O", 0.1959, 0.6192, 0.3439], ["Al", 0.19, 0.514, 0.2252], ["Al", 0.0816, 0.6938, 0.5532], ["O", 0.3021, 0.2991, 0.018], ["Al", 0.3407, 0.4186, 0.9202], ["O", 0.3757, 0.4895, 0.4875], ["Si", 0.6431, 0.5822, 0.3124], ["O", 0.5533, 0.1446, 0.3019], ["Al", 0.99, 0.1509, 0.3802], ["O", 0.4458, 0.6858, 0.6373], ["O", 0.6039, 0.6667, 0.9893], ["O", 0.4126, 0.8117, 0.9454], ["Al", 0.1173, 0.9771, 0.2066], ["O", 0.7316, 0.1157, 0.4891], ["O", 0.0907, 0.6171, 0.158], ["Al", 0.0381, 0.2832, 0.187], ["O", 0.5209, 0.2849, 0.5141], ["O", 0.8172, 0.737, 0.1476], ["O", 0.3088, 0.8926, 0.565], ["O", 0.1742, 0.9942, 0.0594], ["Al", 0.1008, 0.6165, 0.9937], ["Al", 0.8176, 0.7284, 0.6356], ["O", 0.6626, 0.4234, 0.845], ["O", 0.8136, 0.8386, 0.5279], ["O", 0.9336, 0.4064, 0.1282], ["Al", 0.7209, 0.068, 0.0048], ["Al", 0.8532, 0.5718, 0.1232], ["O", 0.0722, 0.8484, 0.6175], ["O", 0.0804, 0.5807, 0.8277], ["Al", 0.0953, 0.7478, 0.2816], ["O", 0.7805, 0.0334, 0.8622], ["Al", 0.9239, 0.6254, 0.8292], ["O", 0.1723, 0.7598, 0.9881], ["O", 0.1119, 0.3335, 0.8338], ["O", 0.9733, 0.8923, 0.9448], ["Al", 0.3967, 0.1091, 0.3064], ["O", 0.9103, 0.0143, 0.6467], ["Al", 0.5804, 0.5916, 0.5983], ["O", 0.2547, 0.5514, 0.9841], ["Al", 0.9548, 0.8978, 0.507], ["O", 0.5581, 0.8682, 0.5146], ["Al", 0.3156, 0.7049, 0.0105], ["Al", 0.1927, 0.9293, 0.6638], ["O", 0.493, 0.2692, 0.1119], ["O", 0.503, 0.4756, 0.6753], ["O", 0.7416, 0.4807, 0.0538], ["O", 0.6788, 0.004, 0.66], ["O", 0.9495, 0.6317, 0.6009], ["O", 0.2806, 0.4727, 0.7647], ["O", 0.0188, 0.0857, 0.8241], ["Al", 0.014, 0.1375, 0.6614], ["Al", 0.7982, 0.3446, 0.7831], ["O", 0.9301, 0.2835, 0.3112], ["O", 0.3124, 0.1433, 0.1784], ["O", 0.1953, 0.8738, 0.2993], ["Al", 0.3565, 0.5499, 0.6486], ["Al", 0.3118, 0.632, 0.4399], ["O", 0.0838, 0.4379, 0.6299], ["O", 0.5589, 0.5077, 0.2194], ["O", 0.0188, 0.857, 0.1816], ["Al", 0.021, 0.2305, 0.9009], ["Si", 0.3935, 0.337, 0.4749], ["O", 0.7813, 0.5346, 0.2809], ["Al", 0.2336, 0.1436, 0.0433], ["Al", 0.3668, 0.9452, 0.8632], ["Al", 0.3094, 0.9068, 0.3994], ["O", 0.4496, 0.3074, 0.8485], ["O", 0.8727, 0.4864, 0.7597], ["O", 0.4641, 0.9487, 0.7446], ["O", 0.5782, 0.8808, 0.1043], ["Si", 0.4463, 0.5458, 0.1428], ["O", 0.3932, 0.6834, 0.1381], ["O", 0.879, 0.7768, 0.7751], ["Al", 0.4494, 0.8468, 0.6185], ["Al", 0.6935, 0.9473, 0.4988], ["O", 0.9388, 0.6215, 0.988], ["Al", 0.7741, 0.1304, 0.6429], ["Al", 0.2091, 0.1693, 0.5274], ["O", 0.6973, 0.6513, 0.6617], ["O", 0.2819, 0.0768, 0.4177], ["O", 0.4304, 0.9491, 0.3126], ["Al", 0.4562, 0.2006, 0.9679], ["O", 0.024, 0.7583, 0.4217], ["O", 0.6906, 0.3137, 0.3224], ["O", 0.1684, 0.086, 0.652], ["O", 0.2959, 0.2894, 0.5617], ["O", 0.5817, 0.0995, 0.9312], ["O", 0.1655, 0.3599, 0.2233], ["O", 0.8915, 0.2445, 0.6829], ["O", 0.8731, 0.2901, 0.9137], ["Al", 0.5605, 0.3492, 0.75], ["Al", 0.6281, 0.2112, 0.4236], ["Al", 0.9039, 0.8508, 0.0816], ["O", 0.083, 0.2161, 0.04], ["Al", 0.3325, 0.3068, 0.1839], ["O", 0.6817, 0.2524, 0.7093], ["O", 0.3943, 0.7509, 0.3974], ["O", 0.6174, 0.7213, 0.2746], ["O", 0.2239, 0.9078, 0.8158], ["O", 0.731, 0.2136, 0.0924], ["O", 0.955, 0.0045, 0.4026], ["O", 0.0765, 0.1278, 0.2489], ["Al", 0.1249, 0.9047, 0.942], ["Al", 0.6137, 0.2447, 0.2002], ["O", 0.6733, 0.9212, 0.3402], ["O", 0.3733, 0.2872, 0.3398], ["Al", 0.9076, 0.9526, 0.8079], ["Al", 0.8194, 0.3925, 0.3583], ["Al", 0.8181, 0.3379, 0.052], ["Al", 0.6999, 0.8518, 0.1977], ["Si", 0.1365, 0.4516, 0.7588], ["Al", 0.5319, 0.8367, 0.3599], ["O", 0.6068, 0.5634, 0.4461], ["O", 0.3488, 0.0855, 0.9399]]}, "run_times": ["r²SCAN and HSE06 on the channel's crystal in our DFT code (8 atoms): 44 s on 16 vCPUs (Intel Xeon).", "melt and quench of the insulator on the channel with PET-MAD, 10 runs (257 atoms): 643 to 1,427 s each on 16 vCPUs (AMD EPYC, Intel Xeon).", "r²SCAN relaxation of the stack in our DFT code, 10 runs (257 atoms): 237 to 560 s each on 16 vCPUs (AMD EPYC, Intel Xeon).", "melt, quench and vibrations of the glass with PET-MAD, on its energy's gradient, 6 runs (125 atoms): 4,463 to 4,611 s each on 4 vCPUs (AMD EPYC).", "r²SCAN relaxation of the glass in our DFT code, 6 runs (125 atoms): 143 to 1,448 s each on 16 vCPUs (AMD EPYC, Intel Xeon).", "levels of the glass in our DFT code, once with HSE06 and twice with dielectric-dependent PBE0, 6 runs (125 atoms): 157 to 767 s each on 16 vCPUs (AMD EPYC, Intel Xeon)."]}